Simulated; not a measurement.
{"formula": "CaO2", "space_group": "C2/c", "property": "point defect", "of": {"defect": "F on O's site"}, "method": {"name": "r²SCAN supercell at one k-point, searched from several starting structures in PBEsol, corrected for its size, and set against HSE06's band edges", "program": "VASP 6.6.1, with our DFT code for the band edges and the permittivity, and pydefect 0.10.1 for the correction"}, "notes": ["Charges from +1 to −1 were calculated, in a supercell of 72 atoms whose images lie 10.4 Å apart. There, at one mean-value k-point, away from Γ, VASP relaxed ten defect structures with PBEsol, and then, with r²SCAN, the best at each charge that the defect held. A relaxation stops, often at its first step in the second functional, once it is predicted to gain under 4 meV more in the first or 8 meV in the second, and that gain is counted. One that runs out of steps may have up to 50 meV left. The size correction (after Kumagai and Oba) uses a static permittivity of 8.0 to 10.2 by axis.", "The remaining notes are on the crystal's structure and ground state.", "The gap in r²SCAN is typically 20 to 30% too narrow, by our tests."], "caution": "Some of these results are doubtful; see the notes after them.", "values": {"host_band_gap_eV": 5.3, "stable_charges": [1, 0, -1], "transition_levels": [{"charges": "+1/0", "above_valence_band_eV": 1.09, "below_conduction_band_eV": 4.21}, {"charges": "0/-1", "above_valence_band_eV": 1.84, "below_conduction_band_eV": 3.46}], "formation_energy_with_fermi_level_at_valence_band_top_eV": {"+1": 0.37, "0": 1.46, "-1": 3.3}, "formation_energy_with_fermi_level_in_mid_gap_eV": 0.65, "growth_for_these_energies": {"chemical_potentials_from_elements_at_0_K_eV": {"F": -3.17, "O": -0.04}, "in_equilibrium_with": ["solid CaO from the Materials Project", "solid CaF₂ from the Materials Project"]}, "unpaired_electrons": {"+1": 0, "0": 1, "-1": 0}, "capture_of_a_carrier": {"charge_before": 0, "captures": "electron", "zero_phonon_line_eV": 3.46, "relaxation_energy_eV": 1.35, "mean_phonon_energy_meV": 49, "huang_rhys_factor": 27.6, "classical_barrier_to_nonradiative_capture_eV": 0.83, "emission_peak_if_radiative_eV": 2.11, "emission_width_at_300_K_eV": 0.7}}, "structure": {"cell": {"a": 7.085, "b": 3.557, "c": 6.691, "beta": 118.87}, "sites": [["Ca", "4e", 0, 0.1578, 0.25], ["O", "8f", 0.1662, 0.3433, 0.0197]], "relaxed_in": "r²SCAN", "starting_structure": "a calculated one from the Open Quantum Materials Database"}, "ground_state": {"method": "r²SCAN", "program": "our DFT code", "energy_above_hull_meV_per_atom": 0, "magnetic_order": "none"}, "notes_on_the_results": {"notes": ["Aligned by the mean electrostatic potential, HSE06's valence-band top lies 0.83 eV below r²SCAN's, and its conduction-band bottom 0.81 eV above r²SCAN's, whose gap is 3.67 eV with the supercell's settings. Unless it is said below, a deep level stays put while those edges move, so its depth changes by that edge's shift.", "At a charge of +1, it has 4 Ca at 2.35 to 2.48 Å and 2 O at 2.57 to 2.63 Å, where O had 2 O at 1.49 to 2.50 Å and 4 Ca at 2.39 to 2.44 Å, and one O atom has moved 1.3 Å away from the defect's site. At a charge of 0, with one unpaired electron and 73% of the atoms' spin on one O, it has 2 O at 2.20 to 2.35 Å and 4 Ca at 2.31 to 2.46 Å, where O had 2 O at 1.49 to 2.50 Å and 4 Ca at 2.39 to 2.44 Å, and lies 0.3 Å off the site. At a charge of −1, it has 4 Ca at 2.24 to 2.46 Å and 2 O at 2.24 to 2.38 Å, where O had 1 O at 1.49 Å and 3 Ca at 2.39 Å, and lies 0.5 Å off the site.", "By these energies the crystal can't form from O₂ at 1000 K and 1 bar (−1.10 eV for O), so the growth that needs the least of that gas is taken, whether or not it is the best.", "At a charge of 0 the defect can capture an electron from the conduction-band bottom, which frees 3.46 eV. The atoms then move, by 2.7 amu^½ Å in mass-weighted distance, and give 1.35 eV to phonons, so the emission peaks at 2.11 eV. Of that relaxation, 0.36 eV is the correction for the cell's size, mostly for the ions' polarisation beyond it. The motion and its forces are only those within the cell. By the forces that set off that motion, the phonons' mean energy is 49 meV, and so the Huang–Rhys factor is 28. That makes the band 0.60 eV wide at half its height in the cold, and 0.70 eV at 300 K. The two states' parabolas cross 0.83 eV up, which is the classical barrier to capture without light. Any error in HSE06's gap passes into these energies. Stiff modes rule the phonons' mean energy, so the Huang–Rhys factor is a lower bound. The electron is taken from its band's edge, though by this method it first traps itself in this crystal, by 2.32 eV, which would lower the zero-phonon line by as much. In our tests in GaN, this method's emission peaks were 0.15 to 0.9 eV too low.", "With the Fermi level less than 2.00 eV below the conduction-band bottom its energy is below zero, so it would form until it had pushed the Fermi level back.", "By this method, the last hole at a charge of +1 is bound hardly more deeply, if at all, than one that traps itself in the perfect crystal, which gains 1.00 eV with its self-interaction avoided. So it may belong or pass to the host, and that charge may not be stable. Only the nearest neighbours are listed, so longer bonds may be left out. HSE06 often makes so wide a gap too narrow, by a few tenths of an eV or, in the widest, by over 2 eV, so levels may lie further from one edge or both than is given, and one just inside the true gap may be missed. The edges' error also passes into the formation energies of charged states, and of those with a shallow or localised carrier."], "on_the_method": {"known_error": "Twenty donors' levels were 0.15 eV from measured ones on average, but the seven deeper than 0.1 eV were 0.4 off and the worst 1.4; formation energies were 0.5 eV off for Schottky and Frenkel pairs, nearly all in halides, and a like calculation of neutral oxygen vacancies was 0.8 eV off."}}, "run_times": {"this_property": ["Our DFT code, r²SCAN single point (6 atoms, 144 k-points): 5 s on 4 vCPUs (AMD EPYC).", "Our DFT code, HSE06 single point with band energies (6 atoms, 81 k-points, bands at 5 k-points): 21 s on 16 vCPUs (AMD EPYC).", "Our DFT code, r²SCAN single point with band energies (6 atoms, 256 k-points, bands at 4 k-points): 7 s on 4 vCPUs (AMD EPYC).", "Our DFT code, r²SCAN DFPT Γ-point phonons, permittivity and Born charges with their ground state (6 atoms, 144 k-points, further k-points of its own for the field's response): 11 s on 16 vCPUs (AMD EPYC).", "pydefect, finite-size charge corrections, 11 runs: 2 to 3 s each on 4 vCPUs (AMD EPYC), summing to 28 s.", "Its runs, timed or not, include those on the perfect crystal, and any on an element, but not those behind its hull of competing phases."]}}